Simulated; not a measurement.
{"formula": "BaDy2PdO5", "space_group": "P4/mbm", "property": "band gap under pressure", "method": {"name": "r²SCAN, from cells of slightly less and more volume with the shape and atoms relaxed, at 0 K", "program": "our DFT code", "known_error": "In our tests of r²SCAN on nine mostly stiff crystals without moments, the gap's dE/d ln V was on average 1.0 eV from the measured one and its dE/dP 7 meV per GPa, though a soft crystal's error per GPa can be many times that; none of those tests used our PAW files with 4f in the core."}, "notes": ["With 4f held in the core, the band edges are those of the other electrons, and the real crystal may have a 4f level between them.", "The remaining notes are on the crystal's structure and ground state.", "Dy is calculated as trivalent, with its 4f electrons held in the core, so their moment and levels are left out. Its PAW file is pslibrary's, regenerated with an added f projector that was set by agreement with VASP.", "The gap in r²SCAN is usually too narrow, but the 4f levels that are left out, above all Pr's and Tb's, can really lie inside a wide gap, and make the real one narrower still."], "values": {"gap_slope_with_pressure_meV_per_GPa": 20.1, "gap_slope_with_log_volume_eV": -3.01, "least_direct_gap_slope_with_log_volume_eV": -3.19, "hydrostatic_bulk_modulus_GPa": 150}, "structure": {"cell": {"a": 6.512, "c": 5.855}, "sites": [["Ba", "2a", 0, 0, 0], ["Dy", "4h", 0.1731, 0.6731, 0.5], ["Pd", "2d", 0, 0.5, 0], ["O", "2b", 0, 0, 0.5], ["O", "8k", 0.3591, 0.8591, 0.259]], "relaxed_in": "r²SCAN", "starting_structure": "a measured one from the Crystallography Open Database"}, "ground_state": {"method": "r²SCAN", "program": "our DFT code", "energy_above_hull_meV_per_atom": 0, "band_gap_eV": 2.51, "magnetic_order_without_4f_moments": "none"}, "notes_on_the_results": {"notes": ["With 2% less and more volume (steps of 0.02 in ln V), and the shape and atoms relaxed, the pressure changes by +3.13 and −2.87 GPa, which is a bulk modulus of 150 GPa. Each 1% of volume changes a by 0.36% and c by 0.28%.", "The r²SCAN gap changes by +59 meV when squeezed and by −61 meV when stretched, so dE/d ln V is −3.01 eV and dE/dP is 20.1 meV per GPa.", "The least direct gap changes by +63 meV when squeezed and by −64 meV when stretched, so its dE/d ln V is −3.19 eV and its dE/dP is 21.3 meV per GPa."]}, "run_times": {"this_property": ["Our DFT code, r²SCAN relaxation in a fixed cell, 5 runs (18 atoms, 144 k-points): from 11 s (1 step) to 20 s (4 steps) on 16 vCPUs (AMD EPYC), summing to 79 s.", "Our DFT code, r²SCAN single point with band energies, 3 runs (18 atoms, 36 k-points, bands at 55 k-points): 7 to 10 s each on 16 vCPUs (AMD EPYC), summing to 25 s.", "Together these used 28 vCPU-minutes."]}}